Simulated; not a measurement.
{"material": "amorphous Al₃₄Ta₃₄Hf₃₂ oxide", "family": "amorphous high-κ oxides", "design": {"base": "Al", "second": "Ta", "second_percent": 34, "third": "Hf", "third_percent": 32, "fourth": null, "fourth_percent": 0, "nitrogen": 0}, "nominal_atomic_percent": {"Al": 11.33, "Hf": 10.67, "O": 66.67, "Ta": 11.33}, "method": "One cell of this glass, which learned potentials quenched from the melt and DFT then relaxed. One cell's values scatter about the glass's. Springs kept the hot anions from pairing. So fast a quench leaves more disorder than a real glass has, and the composition may really crystallise or unmix. VASP then calculated the cells in r²SCAN+rVV10 at one k-point, without spin. A cell counts as relaxed if no force is over 0.15 eV/Å. A learned potential proposes how the ions follow a strain or a field, and directions in which it slides are pinned. That can leave one cell's modulus a fifth too high. The moduli are Voigt's averages, an upper bound. Neighbours are counted within 1.32 times the cation's usual distance to its three nearest anions, and their means are over the cations. The mean bond length averages each kind of bond's median. The formation energy is from the elements' crystals and molecules, whose runs had their own cutoff and k-meshes, with no correction. The electrons' responses are plain r²SCAN's. The spectrum is of independent electrons on a finer mesh, with the empty bands raised by HSE06's shift. Tauc's line is fitted where α is 30,000 to 200,000 per cm, and no gap is given where it ends well below the cells' lowest transitions. The index is at 633 nm, from ε∞ in a finite field, with that spectrum's dispersion.", "check_against_measurements": {"summary": "Against measurements on dense films and bulk glasses of oxides and oxynitrides, this method's mean error, and its root-mean-square error in a change, were: density 1% low and 5% (45 cases); Young's modulus 18% low and 21% (29 cases); index 1% high and 3% (34 cases); dielectric constant κ 3% low and 37% (76 cases); Tauc gap 13% low and 23% (31 cases, and 1 with no value). Over amorphous materials of all sorts, they were 1% high and 2% for 50 bond lengths, and 1% high and 13% for 53 coordination numbers. No formation energy or thermal conductivity was compared.", "properties": {"density": {"bar": "met", "least_change_taken_as_resolved": "12%"}, "Young's modulus": {"bar": "missed, with an error in a change of 21% (23% among films), against a bar of 11% and 64% for predicting no change", "least_change_taken_as_resolved": "26%"}, "refractive index": {"bar": "missed, with an error in a change of 4.1% among films, against a bar of 3.5% and 19% for predicting no change", "least_change_taken_as_resolved": "7%"}, "dielectric constant κ": {"bar": "missed, with an error in a change of 37% (45% among films), against a bar of 15% and 90% for predicting no change", "least_change_taken_as_resolved": "57%"}, "Tauc gap": {"bar": "missed, with an error in a change of 23%, against a bar of 9% and 39% for predicting no change", "least_change_taken_as_resolved": "26%"}, "mean bond length": {"bar": "missed, with an error in a change of 2.7% among films, against a bar of 2% and 22% for predicting no change", "least_change_taken_as_resolved": "4%"}, "mean coordination number": {"bar": "missed, with an error in a change of 13% (15% among films), against a bar of 10% and 69% for predicting no change", "least_change_taken_as_resolved": "17%"}}}, "atoms_in_the_cell": {"Al": 11, "Hf": 10, "O": 64, "Ta": 11}, "density_g_per_cm3": 7.045, "youngs_modulus_gpa": 123.962, "mean_coordination": 5.469, "mean_bond_length_angstrom": 1.97, "formation_energy_ev_per_atom": -3.282, "static_dielectric_constant": 13.196, "refractive_index": 1.962, "tauc_gap_ev": 5.178, "bulk_modulus_gpa": 111.158, "shear_modulus_gpa": 47.165, "electronic_dielectric_constant": 3.734, "hse06_gap_between_levels_at_gamma_ev": 4.868, "failures": [], "structure_from_the_learned_potential": {"cubic_cell_side_angstrom": 10.663, "positions_angstrom": {"Al": [[4.507, 0.29, 4.198], [3.372, 1.631, 7.192], [5.94, 3.134, 7.847], [8.874, 3.746, 4.238], [0.817, 9.051, 0.161], [1.789, 9.707, 7.878], [9.237, 5.642, 8.272], [1.184, 6.764, 1.327], [2.927, 8.539, 3.134], [3.266, 4.395, 10.614], [5.591, 6.132, 9.623]], "Hf": [[8.921, 9.126, 2.874], [7.332, 0.703, 5.395], [5.491, 3.395, 4.848], [5.265, 9.435, 7.366], [2.515, 2.653, 3.998], [0.022, 2.076, 6.594], [5.946, 4.638, 1.93], [7.301, 1.594, 2.369], [5.278, 1.434, 10.309], [6.938, 9.312, 10.47]], "O": [[0.635, 10.359, 6.74], [9.123, 6.891, 9.501], [9.306, 0.404, 5.93], [7.55, 10.411, 3.433], [9.887, 8.633, 4.543], [6.705, 2.433, 6.337], [3.055, 5.133, 9.04], [0.307, 5.509, 8.095], [3.763, 1.733, 5.378], [8.277, 6.016, 6.874], [8.367, 1.989, 4.09], [10.272, 5.734, 1.019], [4.827, 5.18, 0.263], [0.947, 1.495, 4.784], [7.623, 5.246, 1.048], [10.272, 10.586, 2.994], [1.691, 4.251, 4.738], [1.803, 2.334, 7.355], [8.547, 1.963, 0.824], [2.181, 8.059, 7.656], [3.362, 7.091, 4.109], [8.71, 4.195, 9.069], [7.718, 8.265, 1.5], [2.007, 5.065, 1.002], [8.923, 5.588, 4.254], [3.372, 10.48, 7.536], [0.505, 9.659, 9.121], [2.897, 5.95, 6.556], [1.045, 6.419, 3.092], [3.913, 0.141, 0.403], [5.94, 4.922, 8.353], [5.888, 2.697, 1.208], [4.637, 3.905, 6.625], [7.423, 7.863, 4.445], [2.149, 8.314, 1.592], [10.179, 8.241, 1.197], [1.657, 2.676, 2.138], [9.397, 8.322, 7.098], [6.738, 7.28, 10.219], [5.602, 10.106, 9.241], [1.165, 0.069, 0.716], [8.536, 9.849, 9.541], [9.629, 1.443, 8.322], [0.296, 6.666, 5.715], [4.608, 9.187, 3.481], [6.537, 0.233, 0.939], [5.602, 6.502, 2.661], [9.695, 3.516, 5.825], [1.356, 7.296, 10.17], [10.653, 3.056, 10.492], [1.972, 9.46, 4.311], [3.379, 2.617, 0.097], [6.937, 2.281, 9.214], [4.621, 2.035, 8.391], [6.998, 3.906, 3.525], [5.585, 5.646, 5.159], [9.875, 3.636, 2.76], [4.179, 3.758, 3.369], [5.792, 1.502, 3.866], [5.136, 7.779, 6.141], [3.225, 0.832, 2.977], [4.794, 7.202, 8.434], [7.349, 10.086, 7.148], [5.42, 10.411, 5.641]], "Ta": [[9.356, 9.97, 7.787], [8.634, 6.763, 0.575], [9.026, 6.949, 5.453], [1.768, 6.097, 4.757], [0.337, 3.946, 1.38], [8.825, 2.486, 9.712], [4.732, 5.884, 6.921], [0.374, 10.293, 4.684], [2.572, 1.118, 1.177], [5.546, 7.507, 4.19], [1.811, 6.451, 8.51]]}}, "structure_relaxed_by_dft": {"cubic_cell_side_angstrom": 10.63, "positions_angstrom": {"Al": [[4.484, 0.297, 4.187], [3.363, 1.638, 7.171], [5.935, 3.127, 7.833], [8.85, 3.741, 4.235], [0.804, 9.007, 0.155], [1.787, 9.681, 7.846], [9.203, 5.616, 8.226], [1.21, 6.717, 1.302], [2.913, 8.523, 3.134], [3.257, 4.359, 10.556], [5.566, 6.119, 9.604]], "Hf": [[8.888, 9.1, 2.859], [7.308, 0.692, 5.38], [5.48, 3.388, 4.841], [5.255, 9.413, 7.356], [2.502, 2.652, 3.978], [0.025, 2.09, 6.574], [5.931, 4.628, 1.923], [7.286, 1.614, 2.377], [5.261, 1.428, 10.28], [6.894, 9.292, 10.464]], "O": [[0.636, 10.357, 6.731], [9.11, 6.877, 9.438], [9.282, 0.393, 5.913], [7.522, 10.379, 3.434], [9.858, 8.608, 4.526], [6.691, 2.43, 6.326], [3.043, 5.071, 8.98], [0.308, 5.483, 8.068], [3.749, 1.735, 5.364], [8.223, 6.001, 6.844], [8.355, 1.981, 4.102], [10.249, 5.721, 0.997], [4.801, 5.162, 0.264], [0.934, 1.512, 4.771], [7.606, 5.223, 1.038], [10.229, 10.567, 2.977], [1.673, 4.218, 4.789], [1.796, 2.332, 7.361], [8.535, 1.96, 0.826], [2.145, 8.039, 7.577], [3.364, 7.088, 4.121], [8.685, 4.181, 9.041], [7.676, 8.227, 1.5], [2.014, 5.035, 0.98], [8.89, 5.578, 4.21], [3.364, 10.457, 7.524], [0.487, 9.608, 9.081], [2.89, 5.931, 6.539], [1.077, 6.344, 3.062], [3.903, 0.111, 0.417], [5.938, 4.915, 8.337], [5.87, 2.696, 1.209], [4.625, 3.891, 6.621], [7.402, 7.848, 4.433], [2.141, 8.28, 1.589], [10.131, 8.216, 1.188], [1.665, 2.67, 2.124], [9.375, 8.291, 7.063], [6.727, 7.262, 10.161], [5.583, 10.1, 9.218], [1.138, 0.057, 0.697], [8.51, 9.815, 9.544], [9.603, 1.423, 8.285], [0.292, 6.648, 5.695], [4.59, 9.176, 3.463], [6.522, 0.245, 0.959], [5.572, 6.504, 2.631], [9.642, 3.538, 5.837], [1.369, 7.274, 10.124], [0.011, 3.034, 10.435], [1.959, 9.433, 4.312], [3.38, 2.591, 0.088], [6.914, 2.282, 9.198], [4.614, 2.029, 8.366], [6.991, 3.877, 3.503], [5.571, 5.624, 5.128], [9.834, 3.613, 2.748], [4.163, 3.764, 3.366], [5.771, 1.505, 3.862], [5.167, 7.74, 6.146], [3.209, 0.828, 2.973], [4.729, 7.178, 8.434], [7.324, 10.056, 7.138], [5.389, 10.375, 5.626]], "Ta": [[9.341, 9.932, 7.787], [8.608, 6.753, 0.546], [8.986, 6.938, 5.425], [1.768, 6.066, 4.754], [0.333, 3.932, 1.37], [8.814, 2.467, 9.68], [4.736, 5.86, 6.909], [0.352, 10.278, 4.675], [2.552, 1.1, 1.164], [5.52, 7.492, 4.175], [1.824, 6.422, 8.45]]}}, "run_times": ["melt and quench on the learned potential PET-MAD-S 1.6 (with VASP's single points, to correct its pressure), 6 runs (96 to 99 atoms): 3,864 to 7,675 s each on 4 vCPUs (AMD EPYC, Intel Xeon).", "r²SCAN+rVV10 relaxation in VASP, 6 runs (96 to 99 atoms): 303 to 774 s each on 16 vCPUs (AMD EPYC, Intel Xeon).", "r²SCAN response to a field in VASP, 4 runs (96 to 99 atoms): 1,007 to 1,862 s each on 16 vCPUs (AMD EPYC, Intel Xeon).", "r²SCAN+rVV10 force constants in VASP, 4 runs (96 to 99 atoms): 575 to 739 s each on 16 vCPUs (AMD EPYC, Intel Xeon).", "r²SCAN+rVV10 elastic constants in VASP, 6 runs (96 to 99 atoms): 610 to 1,495 s each on 16 vCPUs (AMD EPYC, Intel Xeon).", "HSE06 levels in VASP, 4 runs (96 to 99 atoms): 121 to 623 s each on 16 vCPUs (AMD EPYC, Intel Xeon).", "r²SCAN optical spectrum in VASP, 4 runs (96 to 99 atoms): 718 to 1,012 s each on 16 vCPUs (AMD EPYC)."]}